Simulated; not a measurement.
{"formula": "Ca3Mo2O7", "space_group": "Cc", "property": "band gap", "method": {"name": "HSE06, without phonons or spin–orbit coupling", "program": "dft", "known_error": "In our one test on a magnet of a 4d or 5d metal HSE06's gap was about 2 eV wider than the measured one, and in 44 magnetic insulators of 3d metals it missed by 0.7 eV on average."}, "notes": ["Those differ slightly, which adds to the error of any difference between the runs, and can by itself fail a check.", "An atomic sphere holds only a third to three quarters of a 4d or 5d ion's spin.", "Coordinates of k are in the reciprocal axes of the conventional cell.", "The remaining notes are on the crystal's structure and ground state.", "The gap in r²SCAN+U may be too narrow, but a U on Mo or W can also open a gap in a crystal that is really a metal.", "r²SCAN+U can choose the wrong magnetic order, or give one to a crystal that really has none.", "With a U, an order of the d orbitals can distort a crystal far more than it really does."], "caution": "Some of these results are doubtful; see the notes after them.", "values": {"band_gap_eV": 1.66, "gap_type": "indirect", "valence_top_at": "zone-boundary point k = (0.5, 0.5, −0.5)", "conduction_bottom_at": "zone-boundary point k = (1, 0, 0)", "least_direct_gap_eV": 1.71, "least_direct_gap_at": "zone-boundary point k = (0.5, 0.5, −0.5)", "sizes_of_the_largest_moments_within_atomic_spheres_μB": {"Mo": 1.0}}, "structure": {"cell": {"a": 19.339, "b": 5.528, "c": 5.706, "beta": 90.16}, "sites": [["Ca", "4a", 0, 0.2342, 0], ["Ca", "4a", 0.1889, 0.2415, 0.8916], ["Ca", "4a", 0.3114, 0.2576, 0.3885], ["Mo", "4a", 0.1005, 0.2522, 0.4461], ["Mo", "4a", 0.3992, 0.2481, 0.9427], ["O", "4a", 0.0812, 0.0447, 0.7514], ["O", "4a", 0.1186, 0.4552, 0.1451], ["O", "4a", 0.1999, 0.164, 0.4788], ["O", "4a", 0.3001, 0.3379, 0.9808], ["O", "4a", 0.38, 0.0535, 0.6549], ["O", "4a", 0.4205, 0.4451, 0.2356], ["O", "4a", 0.4997, 0.1581, 0.9169]], "relaxed_in": "r²SCAN+U (U = 2.7 eV on Mo)", "starting_structure": "a calculated one from the Materials Project"}, "ground_state": {"method": "r²SCAN+U", "program": "dft", "energy_above_hull_meV_per_atom": 10, "band_gap_eV": 1.48, "magnetic_order": "antiferromagnetic"}, "notes_on_the_results": {"notes": ["HSE06 can hold up moments and open a false gap in a compound of a 4d or 5d metal that is really a metal, as many ruthenates and molybdates are.", "The remaining notes are on the crystal's structure and ground state.", "The crystal's relaxation began in space group Cmc2_1 with 24 atoms in the primitive cell, and didn't keep that symmetry."]}, "run_times": {"this_property": ["HSE06 single point with band energies (24 atoms, 25 k-points, bands at 4 k-points, spin-polarised): 2.1 min on 16 vCPUs (AMD EPYC).", "PBEsol+U single point, 2 runs (24 atoms, 15 k-points, spin-polarised): 17 s each on 4 vCPUs (AMD EPYC).", "PBEsol+U search for the lowest filling of the orbitals (24 atoms, 15 k-points, spin-polarised, light settings): 85 s on 4 vCPUs (AMD EPYC).", "HSE06 single point with band energies (24 atoms, 25 k-points, bands at 5 k-points, spin-polarised): 8.0 min on 16 vCPUs (AMD EPYC).", "Together these used 2.8 vCPU-hours."]}}